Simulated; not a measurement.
{"formula": "KLaRhO3", "space_group": "C2/m", "property": "relaxed structure and formation energy", "method": {"name": "r²SCAN", "program": "dft", "known_error": "On oxides and halides in our tests, it missed measured formation enthalpies by 0.07 eV per atom and volumes by 1% on average. Its competing phases and elements may have used any of our builds. Put on one zero, their energies agreed within 0.13 meV per atom in nine of ten, but about one magnetic run in fifty ended in another state."}, "notes": ["A learned potential took the relaxation's first steps, and DFT finished it. No distortion of lower symmetry was looked for, except any that an order of spins or orbitals brings, so the crystal may be unstable against one.", "The hull is built from a list of measured and predicted phases of these elements, in the same method. Most of those were relaxed by a learned potential and then loosely by DFT, which in a few left the potential's cell as it was.", "In our tests the cohesive energies of 22 transition metals missed by 0.4 eV per atom on average, and a compound carries its elements' errors in proportion.", "The states at the Fermi level are averaged over about 0.1 eV.", "A label such as O1 counts that element's sites, in the structure's order.", "The formation energy is relative to bcc K, double hcp La, fcc Rh and O₂ molecules.", "Our list of phases has no other structure of this formula, so none was compared.", "Without a U, r²SCAN can turn an insulating oxide or halide with moments into a metal.", "The calculation leaves out spin–orbit coupling, which is strong on Rh, and can change or remove the moments, and with them the order and any gap.", "r²SCAN can give a metal moments that are too large, or that the real one lacks, and can choose the wrong order."], "caution": "Some of these results are doubtful; see the notes after them.", "structure": {"cell": {"a": 13.545, "b": 3.874, "c": 7.588, "beta": 105.78}, "sites": [["K", "4i", 0.1406, 0, 0.0635], ["La", "4i", 0.1526, 0, 0.5844], ["Rh", "4i", 0.4941, 0, 0.7164], ["O", "4i", 0.0066, 0, 0.2864], ["O", "4i", 0.3332, 0, 0.6322], ["O", "4i", 0.3482, 0, 0.2168]], "relaxed_in": "r²SCAN", "before_relaxation": {"source": "a calculated one from the Alexandria database", "space_group": "C2/m", "cell": {"a": 13.65, "b": 3.877, "c": 7.742, "beta": 105.53}, "sites": [["K", "4i", 0.1414, 0, 0.0628], ["La", "4i", 0.153, 0, 0.5829], ["Rh", "4i", 0.4937, 0, 0.7137], ["O", "4i", 0.0074, 0, 0.2877], ["O", "4i", 0.3315, 0, 0.6296], ["O", "4i", 0.3475, 0, 0.2211]]}}, "values": {"formation_energy_eV_per_atom": -2.178, "energy_above_hull_meV_per_atom": 50, "cohesive_energy_eV_per_atom": 5.3, "band_gap_eV": 0.0, "states_at_fermi_level_per_eV_per_atom": 0.15, "unenhanced_sommerfeld_coefficient_mJ_per_K2_per_mol_of_atoms": 0.36, "density_g_per_cm3": 5.7, "volume_Å3_per_atom": 15.96, "magnetic_order": "antiferromagnetic", "kind_of_order_is_decided_in_this_method": false, "net_moment_μB_per_formula_unit": 0.0, "dimensions_of_bonding": 3, "is_polar": false, "nearest_neighbours_Å": {"Rh–O": 1.94, "La–O": 2.37, "K–O": 2.73}, "neighbours": {"K": "7 O at 2.73 to 2.96 Å", "La": "7 O at 2.37 to 2.60 Å", "Rh": "4 O (2 at 1.94, 1 at 2.06 and 1 at 2.10 Å) [RhO₄ square]", "O1": "2 Rh at 1.94 Å (179° apart), 2 La at 2.57 and 2.60 Å and 2 K at 2.80 and 2.85 Å", "O2": "1 Rh at 2.10 Å, 3 La (1 at 2.37 and 2 at 2.58 Å) and 2 K at 2.96 Å", "O3": "1 Rh at 2.06 Å, 2 La at 2.46 Å and 3 K (1 at 2.73 and 2 at 2.91 Å)"}, "shortest_distances_of_other_pairs_Å": {"La–Rh": 3.23, "Rh–Rh": 3.33, "K–Rh": 3.4, "K–K": 3.67, "K–La": 3.68, "La–La": 3.77}, "lowest_mixture_of_other_formulas": [{"formula": "KRhO2", "space_group": "R-3m", "share_of_atoms": 0.444, "formation_energy_eV_per_atom": -1.278, "structure_is_by_analogy": true}, {"formula": "La2O3", "space_group": "P-3m1", "share_of_atoms": 0.278, "formation_energy_eV_per_atom": -3.683, "structure_is_from": "the Materials Project"}, {"formula": "KLaO2", "space_group": "R-3m", "share_of_atoms": 0.222, "formation_energy_eV_per_atom": -2.865, "structure_is_from": "the Materials Project"}, {"formula": "Rh", "share_of_atoms": 0.056}], "energy_above_that_mixture_meV_per_atom": 50}, "notes_on_the_results": {"notes": ["Through its 7 O, La shares edges with 5 La and 4 Rh, and a corner with 1 Rh. Through its 4 O, Rh shares edges with 4 La, and corners with 1 La and 2 Rh (Rh–O–Rh 179°). That count leaves out K.", "The magnetic order is undecided, since the lowest states are too close to rank with confidence.", "Its electrons could fill whole bands, but these overlap the next by at least 1.25 eV.", "The electrons can settle in several states here, whose bands differ. The runs for the bands were checked against the state that gives the energy, by their energy and their gap on its k-mesh.", "A further start on the same structure and k-points, with the DFT code's light search for a lower state, ended at the same energy, as far as two builds can be compared. That search tries few states, and is no full test of this one's stability, so there may be a lower one, with other bands."]}, "run_times": {"relaxation_and_ground_state": ["The learned potential PET-MAD, first guess at the structure, which DFT may not use (12 atoms): 13 s on 4 vCPUs (Intel Xeon).", "r²SCAN single point, 6 runs (12 atoms): from 13 s (120 k-points, light settings) to 32 s (120 k-points, spin-polarised, light settings) on 4 vCPUs (Intel Xeon), summing to 2.2 min.", "r²SCAN single point, 14 runs (spin-polarised): from 9 s (12 atoms, 128 k-points, light settings) to 58 s (12 atoms, 540 k-points) on 16 vCPUs (Intel Xeon), summing to 5.0 min.", "r²SCAN relaxation, 5 runs (12 atoms, spin-polarised): from 28 s (225 k-points, 6 steps) to 1.8 min (540 k-points, 5 steps) on 16 vCPUs (Intel Xeon), summing to 5.0 min.", "r²SCAN single point with band energies (12 atoms, 540 k-points, bands at 320 k-points, spin-polarised): 1.7 min on 16 vCPUs (Intel Xeon).", "r²SCAN single point with band energies (12 atoms, 540 k-points, bands at 320 k-points, spin-polarised): 3.0 min on 16 vCPUs (Intel Xeon).", "r²SCAN single point with a light search for a lower state (12 atoms, 540 k-points, spin-polarised): 2.6 min on 16 vCPUs (Intel Xeon).", "Together these used 4.8 vCPU-hours."]}}